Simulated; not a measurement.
{"formula": "Mg8AgZn2", "space_group": "C2/m", "property": "optical response and colour of a metal", "method": {"name": "r²SCAN", "program": "dft", "known_error": "In our tests on 21 metals, its reflectance near 633 nm missed the measured one by 4 percentage points in the median, but by 19 to 28 in copper, TiN and AuAl₂, and in an earlier test by 38 in VN."}, "notes": ["The spectrum is that of independent particles, without local fields or spin–orbit coupling. The free electrons' damping isn't calculated, but taken as 0.1 eV. The transitions between bands are smeared by 0.1 eV, and their lifetimes, which would smooth peaks and dips, are left out.", "A reflectance is a flat surface's at normal incidence, and the colour is that of its mirror reflection in daylight. They and ε are means over polarisations. The film is free-standing and has that mean ε, and the sunlight is AM1.5G. The sphere is far smaller than the wavelength, and a value for a range is a mean over photon energy.", "The lowest plasmon is taken as the first energy at which ε₁ rises through zero with an ε₂ under 2, or under 5 if that zero is sharp. The strongest peak of energy loss can lie far higher. Over 8 eV ε₁ often grazes zero, so the plasmon can be many eV wide, and another zero could have counted. Its energy hasn't been tested against measurement."], "structure": {"cell": {"a": 15.332, "b": 4.604, "c": 6.806, "beta": 114.16}, "sites": [["Mg", "4i", 0.1041, 0, 0.4474], ["Mg", "4i", 0.1689, 0, 0.9287], ["Mg", "4i", 0.3185, 0, 0.7443], ["Mg", "4i", 0.4763, 0, 0.2357], ["Ag", "2a", 0, 0, 0], ["Zn", "4i", 0.3151, 0, 0.3303]], "relaxed_in": "r²SCAN", "starting_structure": "a calculated one from the Alexandria database"}, "values": {"unscreened_plasma_energy_of_free_electrons_eV": 6.18, "least_unscreened_plasma_energy_over_polarisations_eV": 5.82, "polarisation_of_plasmon_and_onset": "in the direction in which the crystal conducts best", "lowest_plasmon_eV": 10.99, "interband_onset_eV": null, "reflectance_percent": {"450 nm": 84, "550 nm": 84, "633 nm": 83, "650 nm": 83}, "permittivity_at_633_nm": {"ε1": -30, "ε2": 21}, "interband_ε2": {"0.5 eV": 103, "0.75 eV": 59, "1 eV": 55, "1.25 eV": 58, "1.5 eV": 46, "2 eV": 19, "3 eV": 5.1, "5 eV": 1.0}, "plasmonic_quality_−ε1/ε2_at_633_nm": 1.5, "colour_CIELAB": {"L*": 93, "a*": 0, "b*": -1, "C*": 1}, "sunlight_absorbed_by_an_opaque_piece_percent": 18, "daylight_through_a_10_nm_film_percent": 17, "width_of_hyperbolic_range_eV": 0.0, "absorption_of_a_small_sphere_in_water_um2_per_um3": {"400 to 700 nm": 6.9, "700 to 1350 nm": 2.1}, "mean_interband_ε2_from_800_to_2500_nm": 60}, "ground_state": {"method": "r²SCAN", "program": "dft", "energy_above_hull_meV_per_atom": 34, "magnetic_order": "none"}, "notes_on_the_results": {"notes": ["The free electrons' plasma energy is 6.18 eV (6.6 along b, 6.1 nearly perpendicular to the bc plane and 5.8 at 6° from c). The plasmon is given for light polarised in the direction in which the crystal conducts best. With the transitions between bands, the lowest plasmon lies at 10.99 eV, where that polarisation's ε₁ rises through zero and ε₂, with the free electrons' part, is 0.35.", "For light polarised in the direction in which the crystal conducts best, the ε₂ of the transitions between bands is already over 1 at 0.3 eV, the lowest energy that is looked at, so no onset is given. A clear window, in which it stays under 1 just above the plasmon, is looked for only where the plasmon lies under 5 eV.", "At 633 nm, depending on the polarisation, the reflectance runs from 81 to 84%, a contrast of 2 points by the unrounded values.", "The absorption of a small sphere of it in water has no strong, clear peak between 0.5 and 5 eV, but rises to 337 μm² per μm³ by 5 eV. The sphere's plasmon needs ε₁ near −3.5 and a small ε₂."]}, "run_times": {"this_property": ["r²SCAN single point with independent-particle optics (11 atoms, 300 k-points, 128 bands, k·p interpolation between the k-points): 46 s on 16 vCPUs (AMD EPYC)."]}}